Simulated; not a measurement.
{"formula": "Ca(OH)2", "space_group": "P-3m1", "property": "a first look at the phonon spectrum and its stability", "method": {"name": "harmonic phonons in a learned potential, starting from the crystal as relaxed in r²SCAN+rVV10", "program": "the learned potential PET-OMAD", "settings": {"potential": "PET-OMAD"}, "run_in": "PET-OMAD", "by_quantity": ["highest phonon at Γ without LO–TO splitting: PET-OMAD, harmonic, on a structure that the potential relaxed and DFT didn't"], "in_general": "The potential, and not DFT, relaxes the crystal. Force constants come from moving each atom in a supercell. A potential has no electric fields or spins, so the LO–TO splitting is missing. In PET-MAD, 14 of 217 non-magnetic crystals known at room temperature have imaginary modes, and nine in ten of the stable ones' entropies lie within 8% of measured ones (CRC Handbook; Robie and Hemingway, 1995). The potential gives the forces, and no DFT is run. Our own scripts relax the crystal, and find the force constants and frequencies at the calculated wavevectors. phonopy interpolates, and the scripts sum over its modes.", "caveats": ["The potential has no electric fields, so a polar insulator's LO–TO splitting is missing, and the top of its spectrum may be too low. PET-OMAD learned no dispersion forces, so the low modes that move whole layers, chains or molecules are unsure."]}, "notes": ["Harmonic phonons in the learned potential PET-OMAD, which learned PBEsol, from moving each atom in a supercell at least 9 Å across. The potential itself relaxed the crystal, to 10.48 Å³ per atom, and every value here is for that structure, which DFT didn't relax. The potential has no electric fields, so a polar insulator's LO–TO splitting is missing, and the top of its spectrum may be too low. PET-OMAD learned no dispersion forces, so the low modes that move whole layers, chains or molecules are unsure.", "Dispersion: every mode's frequency in cm⁻¹ along three lines from Γ, in the reciprocal axes of the conventional cell, up to the wave that doubles the primitive cell. A point with * is interpolated. On a superlattice under 10 Å across, a low mode with * can be off by half or more, as one was in HfVGe."], "caution": "Some of these results are doubtful; see the notes after them.", "structure": {"cell": {"a": 3.568, "c": 4.762}, "sites": [["Ca", "1a", 0, 0, 0], ["O", "2d", "1/3", "2/3", 0.2402], ["H", "2d", "1/3", "2/3", 0.4426]], "relaxed_in": "r²SCAN+rVV10", "starting_structure": "a measured one from the Crystallography Open Database"}, "values": {"has_no_imaginary_phonon_by_a_learned_potential": false, "lowest_optical_phonon_at_Γ_(negative_if_imaginary)_by_a_learned_potential_in_cm⁻¹": 241, "highest_phonon_at_Γ_without_the_LO_shift_by_a_learned_potential_in_cm⁻¹": 3665, "lowest_phonon_among_the_waves_that_double_the_cell_(negative_if_imaginary)_by_a_learned_potential_in_cm⁻¹": 33, "most_imaginary_phonon_(negative_or_0_if_there_is_none)_by_a_learned_potential_in_cm⁻¹": -158, "top_of_the_phonon_spectrum_by_a_learned_potential_in_cm⁻¹": 3684, "mean_phonon_frequency_by_a_learned_potential_in_cm⁻¹": null, "ratio_of_the_lowest_phonon_gap's_upper_edge_to_its_lower_(1_if_there_is_no_gap)_by_a_learned_potential": null, "zero-point_energy_by_a_learned_potential_in_meV_per_atom": null, "vibrational_entropy_at_298_K_by_a_learned_potential_in_J/(K·mol_of_atoms)": null, "harmonic_heat_capacity_at_298_K_by_a_learned_potential_in_J/(K·mol_of_atoms)": null}, "notes_on_the_results": {"notes": ["Stability: there are imaginary modes at 1 of the 8 wavevectors that were calculated. The lowest mode is 158i cm⁻¹ at K. It has 81% of its kinetic energy on H and 19% on Ca, and moves the atoms mostly perpendicular to c. H moves furthest. So in this potential the crystal would distort at 0 K. A potential can invent such a mode, and only DFT can settle it.", "At Γ the optical modes are at 241 (×2), 247 (×2), 302 (×2), 338, 356, 684 (×2), 3639 and 3665 cm⁻¹. The whole spectrum's top is 3684 cm⁻¹.", "On the zone's boundary, where a wave doubles the cell, the lowest mode at each point is 33 cm⁻¹ at A, 65 cm⁻¹ at M and 84 cm⁻¹ at L.", "The following don't count as values, since they need every mode to be real. With every imaginary mode, which is 1.7% of all, taken as a real one of the same size, the sums over the zone give a mean frequency of 775 cm⁻¹, a zero-point energy of 144.2 meV per atom, and at 298 K an entropy of 18.3 and a heat capacity of 17.1 J/(K·mol of atoms). The lowest gap in the spectrum runs from 824 to 3639 cm⁻¹.", "Along (ζ, 0, 0), ζ = 0: 0 (×3), 240 (×2), 247 (×2), 302 (×2), 338, 356, 684 (×2), 3639, 3665; ζ = 1/8*: 25, 67, 95, 217, 247, 266, 293, 294, 327, 331, 409, 687, 697, 3639, 3663; ζ = 1/4*: 59, 115, 167, 180, 260, 268, 283, 290, 308, 358, 525, 709, 723, 3641, 3659; ζ = 3/8*: 90, 112, 139, 220, 251, 268, 284, 290, 298, 364, 534, 742, 747, 3643, 3654; ζ = 1/2: 65, 105, 135, 245, 251, 253, 288, 294, 312, 352, 517, 748, 759, 3644, 3652.", "Along (ζ, ζ, 0), ζ = 0: as above; ζ = 1/6: 44, 129, 155, 182, 254, 270, 280, 287, 310, 360, 565, 681, 758, 3641, 3657; ζ = 1/4*: 132i, 152, 185, 223, 249, 260, 276, 301, 309, 355, 591, 657, 808, 3645, 3652; ζ = 1/3: 158i, 167, 235 (×2), 254 (×2), 273, 310 (×2), 325, 616 (×2), 824, 3649 (×2); ζ = 1/2: 65, 105, 135, 245, 251, 253, 288, 294, 312, 352, 517, 748, 759, 3644, 3652.", "Along (0, 0, ζ), ζ = 0: as above; ζ = 1/8*: 13 (×2), 39, 229 (×2), 260 (×2), 305 (×2), 328, 379, 683 (×2), 3639, 3668; ζ = 1/4*: 24 (×2), 72, 219 (×2), 273 (×2), 312 (×2), 327, 413, 679 (×2), 3641, 3675; ζ = 3/8*: 31 (×2), 94, 214 (×2), 278 (×2), 321 (×2), 333, 439, 675 (×2), 3643, 3681; ζ = 1/2: 33 (×2), 102, 212 (×2), 280 (×2), 326 (×2), 337, 448, 673 (×2), 3644, 3684."], "on_the_method": {"caveats": ["Stability: there are imaginary modes at 1 of the 8 wavevectors that were calculated.", "The following don't count as values, since they need every mode to be real. With every imaginary mode, which is 1.7% of all, taken as a real one of the same size, the sums over the zone give a mean frequency of 775 cm⁻¹, a zero-point energy of 144.2 meV per atom, and at 298 K an entropy of 18.3 and a heat capacity of 17.1 J/(K·mol of atoms)."]}}, "run_times": {"this_calculation": ["The learned potential PET-OMAD, relaxation, and finite-displacement phonons in a supercell (120 atoms, 30 displacements): 17 s on 4 vCPUs (Intel Xeon).", "phonopy, phonon spectrum and thermal properties from given force constants (5 atoms): 2 s on 4 vCPUs (AMD EPYC).", "phonopy, phonon dispersion from given force constants (5 atoms): 2 s on 4 vCPUs (AMD EPYC).", "Together these used 84 vCPU-seconds."]}}